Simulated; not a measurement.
{"formula": "KAg(NO3)4", "space_group": "P2_1/c", "property": "relaxed structure and formation energy", "method": {"name": "r²SCAN", "program": "dft", "known_error": "On oxides and halides in our tests, it missed measured formation enthalpies by 0.07 eV per atom and volumes by 1% on average. Its competing phases and elements may have used any of our builds. Put on one zero, their energies agreed within 0.13 meV per atom in nine of ten, but about one magnetic run in fifty ended in another state."}, "notes": ["A learned potential took the relaxation's first steps, and DFT finished it. No distortion of lower symmetry was looked for, except any that an order of spins or orbitals brings, so the crystal may be unstable against one.", "The hull is built from a list of measured and predicted phases of these elements, in the same method. Most of those were relaxed by a learned potential and then loosely by DFT, which in a few left the potential's cell as it was.", "In our tests the cohesive energies of 22 transition metals missed by 0.4 eV per atom on average, and a compound carries its elements' errors in proportion.", "A label such as N1 counts that element's sites, in the structure's order.", "The formation energy is relative to bcc K, fcc Ag, N₂ molecules and O₂ molecules.", "Our list of phases has no other structure of this formula, so none was compared.", "In our tests on oxides and fluorides of Cu or Ag that is beyond divalent, the gap in r²SCAN was typically 45 to 65% narrower than HSE06's, which may itself be too wide."], "structure": {"cell": {"a": 8.431, "b": 7.098, "c": 10.017, "beta": 120.19}, "sites": [["K", "2a", 0, 0, 0], ["Ag", "2d", 0.5, 0, 0.5], ["N", "4e", 0.1999, 0.2468, 0.3368], ["N", "4e", 0.3342, 0.6117, 0.1729], ["O", "4e", 0.0672, 0.1839, 0.7251], ["O", "4e", 0.2389, 0.7107, 0.2045], ["O", "4e", 0.2616, 0.2067, 0.9716], ["O", "4e", 0.2807, 0.1083, 0.3057], ["O", "4e", 0.3275, 0.6567, 0.0417], ["O", "4e", 0.4294, 0.0195, 0.7489]], "relaxed_in": "r²SCAN", "before_relaxation": {"source": "a guess, made by putting other elements into another crystal's structure, and relaxing or resizing it with learned potentials", "space_group": "P2_1/c", "cell": {"a": 8.454, "b": 7.196, "c": 10.189, "beta": 120.53}, "sites": [["K", "2a", 0, 0, 0], ["Ag", "2d", 0.5, 0, 0.5], ["N", "4e", 0.2005, 0.2447, 0.3354], ["N", "4e", 0.3341, 0.6124, 0.1676], ["O", "4e", 0.0688, 0.1878, 0.7237], ["O", "4e", 0.2401, 0.7125, 0.1978], ["O", "4e", 0.2623, 0.207, 0.9677], ["O", "4e", 0.2804, 0.1056, 0.3075], ["O", "4e", 0.3297, 0.6564, 0.0396], ["O", "4e", 0.426, 0.019, 0.7417]]}}, "values": {"formation_energy_eV_per_atom": -0.461, "energy_above_hull_meV_per_atom": 0, "cohesive_energy_eV_per_atom": 3.63, "band_gap_eV": 1.38, "gap_is_direct": false, "least_direct_gap_eV": 1.39, "density_g_per_cm3": 2.53, "volume_Å3_per_atom": 14.39, "magnetic_order": "none", "dimensions_of_bonding": 3, "is_polar": false, "nearest_neighbours_Å": {"N–O": 1.21, "Ag–O": 2.03, "K–O": 2.78}, "neighbours": {"K": "8 O (2 at 2.78, 4 at 2.88 and 2 at 3.03 Å) [2 more O at 3.34 Å]", "Ag": "8 O (4 at 2.03 to 2.04 and 4 at 2.81 to 2.84 Å) [AgO₄ square; 2 more O at 3.36 Å]", "N1 and N2": "3 O at 1.21 to 1.33 Å", "O1 and O2": "1 N at 1.22 Å and 1 K at 2.88 to 3.03 Å", "O3": "1 N at 1.22 Å, 1 K at 2.78 Å and 1 Ag at 2.81 Å", "O4": "1 N at 1.32 Å, 1 Ag at 2.04 Å (N–O–Ag 112°) and 1 K at 2.88 Å", "O5": "1 N at 1.33 Å and 1 Ag at 2.03 Å (N–O–Ag 113°)", "O6": "1 N at 1.21 Å"}, "shortest_distances_of_other_pairs_Å": {"Ag–N": 2.83}, "lowest_mixture_of_other_formulas": [{"formula": "Ag(NO3)2", "space_group": "P2_1/c", "share_of_atoms": 0.5, "formation_energy_eV_per_atom": -0.252, "structure_is_by_analogy": true}, {"formula": "KNO3", "space_group": "Pnma", "share_of_atoms": 0.278, "formation_energy_eV_per_atom": -1.059, "structure_is_from": "the Materials Project"}, {"formula": "N2O4", "space_group": "Im-3", "share_of_atoms": 0.167, "formation_energy_eV_per_atom": -0.176, "structure_is_from": "the Materials Project"}, {"formula": "O2", "space_group": "C2/m", "share_of_atoms": 0.056, "formation_energy_eV_per_atom": -0.028, "structure_is_from": "the Materials Project"}], "energy_above_that_mixture_meV_per_atom": -9}, "notes_on_the_results": {"notes": ["Through its 8 O, Ag shares edges with 4 N. Through its 3 O, each N shares an edge with 1 Ag. That count leaves out K.", "The relaxed crystal is itself among the listed phases, one built by analogy with a form of KAuN₄O₁₂.", "No moments survive from a start with parallel spins.", "The band gap is indirect, from the zone-boundary point k = (0.5, 0, 0) to Γ. The least direct gap lies at the zone-boundary point k = (0.5, 0, 0). Here k is in the reciprocal axes of the conventional cell."]}, "run_times": {"relaxation_and_ground_state": ["The learned potential PET-MAD, first guess at the structure, which DFT may not use (36 atoms): 12 s on 4 vCPUs (Intel Xeon).", "r²SCAN single point, 2 runs (36 atoms): 18 s (72 k-points) and 21 s (24 k-points, spin-polarised) on 16 vCPUs (Intel Xeon).", "r²SCAN relaxation (36 atoms, 24 k-points, 9 steps): 14 s on 16 vCPUs (Intel Xeon).", "r²SCAN single point with band energies, 2 runs (36 atoms, 24 k-points): 13 s (bands at 66 k-points) and 24 s (bands at 32 k-points) on 16 vCPUs (Intel Xeon).", "Together these used 25 vCPU-minutes."]}}